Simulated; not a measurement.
{"formula": "BaMgAg4In2", "space_group": "R-3m", "property": "orbital make-up of the electronic states", "method": {"name": "r²SCAN, with Löwdin's projections of the states", "program": "our DFT code", "known_error": "In our tests on 61 crystals, our DFT code and VASP agreed within 0.05 eV on a centre and 1 point on a share nine times in ten, but another choice of orbitals often changes a share by 10 to 60% of itself, and typically moves a centre by 0.1 eV, or by 0.3 for an early metal's d and 0.7 for a metal's p."}, "notes": ["Our DFT code projects the states on free atoms' orbitals, made orthogonal by Löwdin's method, and our own script averages over energy, so counts and shares are approximate.", "A shell's centre is the mean energy of the middle 80% of its filled states, over all its element's atoms, and its marks are the means around their 10% and 90% points. Its count includes its share of the bonds, so a formally empty shell has one too.", "Energies are from the Fermi level, and states are counted down to −12 eV, or −17 for Ba 5p, In 5s and In 5p. A shell may have gaps between its marks, so its centre is a mean and needn't be a level. Weight in a distant band can pull a mark far out, and the centre too.", "Densities of states are of both spins, and are converged to about 5%, except beside narrow peaks and in dips. Those at the Fermi level are averaged over about 0.1 eV, so beside a steep edge they take in its tail.", "The rest of the states lies in shells that aren't named, such as most elements' outer s, or in no orbital, as between the atoms. Most metals' empty p shells aren't projected on, so their neighbours' counts and shares take in part of that weight.", "The empty d shell of Ba is projected on for the shares, and not for the counts.", "The d shell of Ba is wide enough to take in part of the neighbours' states, so its weight at the Fermi level can be too high.", "These states are calculated without spin–orbit coupling, which would split Ba 5p and In 5p."], "values": {"filled_shells": {"Ba 5p": {"electrons_per_atom": 6.0, "centre_eV": -13.88, "lower_mark_eV": -14.0, "upper_mark_eV": -13.8}, "Ag 4d": {"electrons_per_atom": 9.8, "centre_eV": -5.12, "lower_mark_eV": -5.8, "upper_mark_eV": -4.4}, "In 5s": {"electrons_per_atom": 1.5, "centre_eV": -5.56, "lower_mark_eV": -7.6, "upper_mark_eV": -1.5}, "In 5p": {"electrons_per_atom": 2.9, "centre_eV": -2.3, "lower_mark_eV": -5.8, "upper_mark_eV": -0.3}}, "states_at_the_fermi_level_per_eV_per_atom": 0.46, "mean_states_per_eV_per_atom_in_ranges_from_the_fermi_level": {"−1.5 to 0 eV": 0.39, "−0.3 to 0 eV": 0.46, "0 to 0.3 eV": 0.38, "0 to 1.5 eV": 0.35}, "shares_at_the_fermi_level_percent": {"In 5p": 44, "Ba 5d": 24, "Ag 4d": 6, "In 5s": 4, "the rest": 22}, "states_at_the_fermi_level_per_eV_per_atom_of_its_element": {"Ba 5d": 0.88, "Ag 4d": 0.053, "In 5s": 0.065, "In 5p": 0.81}}, "structure": {"cell": {"a": 4.722, "c": 29.508}, "sites": [["Ba", "3a", 0, 0, 0], ["Mg", "3b", 0, 0, 0.5], ["Ag", "6c", 0, 0, 0.1382], ["Ag", "6c", 0, 0, 0.4082], ["In", "6c", 0, 0, 0.2396]], "relaxed_in": "r²SCAN", "starting_structure": "a calculated one from the Alexandria database"}, "ground_state": {"method": "r²SCAN", "program": "our DFT code", "energy_above_hull_meV_per_atom": 93, "magnetic_order": "none"}, "notes_on_the_results": {"notes": ["Within 1.5 eV of the Fermi level the density of states, per eV and atom and averaged over about 0.1 eV, is highest (0.48) at −0.15 eV. Within 1.5 eV of the Fermi level it is lowest (0.27) at +0.90 eV."]}, "run_times": {"this_property": ["Our DFT code, r²SCAN single point with density of states, 2 runs (8 atoms, 9×9×9 k-mesh, 16×16×16 k-mesh for the density of states): 32 to 33 s each on 16 vCPUs (AMD EPYC).", "Of these, the runs added for the analysis of the shells (methods run: r²SCAN) used 8.8 vCPU-minutes.", "Of these, the runs added for the analysis of the Fermi level (methods run: r²SCAN) used 8.5 vCPU-minutes.", "A calculation may also rest on runs that weren't added for it."]}}